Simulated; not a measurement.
{"material": "amorphous Ta₅₈Pb₃₁Ge₁₁ oxide", "family": "optical oxide films and glasses", "design": {"base": "Ta", "second": "Ge", "second_percent": 11, "third": "Pb", "third_percent": 31, "fourth": null, "fourth_percent": 0}, "nominal_atomic_percent": {"Ge": 3.69, "O": 66.44, "Pb": 10.4, "Ta": 19.46}, "method": "One cell of this glass, which learned potentials quenched from the melt and DFT then relaxed. One cell's values scatter about the glass's. Springs kept the hot anions from pairing. So fast a quench leaves more disorder than a real glass has, and the composition may really crystallise or unmix. VASP then calculated the cells in r²SCAN+rVV10 at one k-point, without spin. A cell counts as relaxed if no force is over 0.15 eV/Å. A learned potential proposes how the ions follow a strain or a field, and directions in which it slides are pinned. That can leave one cell's modulus a fifth too high. The moduli are Voigt's averages, an upper bound. Neighbours are counted within 1.32 times the cation's usual distance to its three nearest anions, and their means are over the cations. The mean bond length averages each kind of bond's median. The formation energy is from the elements' crystals and molecules, whose runs had their own cutoff and k-meshes, with no correction. The electrons' responses are plain r²SCAN's. The spectrum is of independent electrons on a finer mesh, with the empty bands raised by HSE06's shift. Tauc's line is fitted where α is 30,000 to 200,000 per cm, and no gap is given where it ends well below the cells' lowest transitions. The index is at 633 nm, from ε∞ in a finite field, with that spectrum's dispersion.", "check_against_measurements": {"summary": "Against measurements on dense films and bulk glasses of oxides and oxynitrides, this method's mean error, and its root-mean-square error in a change, were: density 1% low and 5% (45 cases); Young's modulus 18% low and 21% (29 cases); index 1% high and 3% (34 cases); dielectric constant κ 3% low and 37% (76 cases); Tauc gap 13% low and 23% (31 cases, and 1 with no value). Over amorphous materials of all sorts, they were 1% high and 2% for 50 bond lengths, and 1% high and 13% for 53 coordination numbers. No formation energy or thermal conductivity was compared.", "properties": {"density": {"bar": "met", "least_change_taken_as_resolved": "12%"}, "Young's modulus": {"bar": "missed, with an error in a change of 21% (23% among films), against a bar of 11% and 64% for predicting no change", "least_change_taken_as_resolved": "26%"}, "refractive index": {"bar": "missed, with an error in a change of 4.1% among films, against a bar of 3.5% and 19% for predicting no change", "least_change_taken_as_resolved": "7%"}, "dielectric constant κ": {"bar": "missed, with an error in a change of 37% (45% among films), against a bar of 15% and 90% for predicting no change", "least_change_taken_as_resolved": "57%"}, "Tauc gap": {"bar": "missed, with an error in a change of 23%, against a bar of 9% and 39% for predicting no change", "least_change_taken_as_resolved": "26%"}, "mean bond length": {"bar": "missed, with an error in a change of 2.7% among films, against a bar of 2% and 22% for predicting no change", "least_change_taken_as_resolved": "4%"}, "mean coordination number": {"bar": "missed, with an error in a change of 13% (15% among films), against a bar of 10% and 69% for predicting no change", "least_change_taken_as_resolved": "17%"}}}, "atoms_in_the_cell": {"Ge": 4, "O": 68, "Pb": 10, "Ta": 20}, "density_g_per_cm3": 7.426, "youngs_modulus_gpa": 56.472, "mean_coordination": 5.294, "mean_bond_length_angstrom": 2.094, "formation_energy_ev_per_atom": -2.551, "static_dielectric_constant": 15.928, "refractive_index": 2.083, "tauc_gap_ev": 4.328, "bulk_modulus_gpa": 49.515, "shear_modulus_gpa": 21.556, "electronic_dielectric_constant": 4.15, "hse06_gap_between_levels_at_gamma_ev": 4.325, "failures": [], "structure_from_the_learned_potential": {"cubic_cell_side_angstrom": 11.915, "positions_angstrom": {"Ge": [[9.698, 9.181, 6.465], [9.995, 11.7, 11.648], [2.268, 3.946, 7.573], [9.837, 4.349, 1.015]], "O": [[0.77, 3.379, 6.864], [5.911, 4.949, 1.14], [9.339, 5.171, 11.381], [4.64, 7.567, 0.297], [2.125, 5.53, 8.306], [2.909, 11.721, 7.691], [9.843, 5.975, 1.713], [2.52, 7.305, 3.032], [8.441, 0.801, 0.416], [2.421, 7.4, 6.037], [9.63, 5.16, 5.022], [1.534, 3.774, 11.063], [9.785, 8.375, 8.048], [7.601, 7.524, 1.039], [11.528, 0.807, 8.28], [9.342, 2.847, 7.984], [7.314, 0.165, 3.141], [7.068, 8.643, 8.174], [8.661, 10.579, 6.472], [9.216, 11.339, 10.164], [9.088, 10.087, 3.872], [2.971, 2.766, 8.664], [3.864, 7.664, 8.558], [6.186, 9.978, 5.003], [0.968, 0.831, 5.538], [11.456, 10.45, 11.259], [5.066, 7.004, 6.008], [9.728, 5.728, 8.777], [9.921, 10.994, 1.382], [9.728, 1.376, 3.14], [11.308, 9.667, 6.02], [0.694, 2.056, 3.133], [3.212, 4.527, 6.185], [11.446, 3.492, 9.277], [4.82, 5.133, 8.256], [5.734, 2.398, 8.135], [5.581, 7.124, 3.122], [7.122, 0.71, 5.78], [2.164, 10.087, 5.661], [9.755, 2.749, 10.884], [1.694, 8.74, 10.918], [8.634, 3.392, 1.79], [0.729, 6.868, 0.765], [4.011, 1.387, 6.219], [9.214, 7.789, 5.476], [3.956, 0.971, 10.078], [3.189, 0.186, 3.883], [7.396, 5.953, 7.574], [11.196, 1.039, 0.083], [5.713, 11.576, 8.299], [10.595, 1.91, 5.711], [6.524, 3.971, 6.043], [11.446, 3.721, 0.775], [3.894, 3.844, 2.707], [11.766, 6.974, 6.371], [0.576, 9.263, 1.821], [11.169, 8.147, 3.63], [6.226, 2.206, 1.748], [11.624, 11.258, 3.551], [1.073, 8.881, 8.175], [3.359, 1.971, 0.736], [10.782, 7.614, 10.881], [10.135, 8.529, 1.182], [7.46, 4.048, 9.488], [4.371, 3.778, 11.268], [8.15, 7.324, 10.465], [1.342, 1.377, 10.66], [0.206, 5.843, 3.667]], "Pb": [[7.212, 6.052, 5.154], [1.128, 11.249, 9.444], [11.848, 6.626, 8.884], [2.025, 4.133, 4.08], [8.116, 0.271, 8.412], [2.005, 0.424, 1.94], [5.205, 9.472, 7.39], [5.661, 2.161, 4.839], [4.168, 8.451, 4.242], [3.064, 6.868, 10.704]], "Ta": [[6.336, 4.19, 7.905], [8.095, 1.531, 2.003], [11.332, 1.148, 4.103], [7.576, 11.113, 4.799], [4.809, 3.315, 1.22], [1.047, 8.724, 6.415], [9.33, 4.023, 9.564], [8.261, 7.326, 8.622], [11.758, 2.645, 11.103], [4.401, 0.965, 8.245], [0.117, 8.764, 11.836], [11.15, 2.366, 7.486], [2.602, 0.072, 5.653], [9.284, 7.118, 0.199], [5.901, 6.798, 1.355], [2.957, 2.558, 10.761], [10.703, 6.572, 4.873], [10.517, 9.881, 2.718], [0.798, 7.334, 2.528], [3.697, 6.44, 7.178]]}}, "structure_relaxed_by_dft": {"cubic_cell_side_angstrom": 11.649, "positions_angstrom": {"Ge": [[9.511, 9.038, 6.344], [10.143, 11.316, 11.494], [1.998, 3.868, 7.39], [9.13, 3.996, 1.214]], "O": [[0.387, 3.364, 6.985], [6.067, 4.649, 0.812], [9.891, 5.538, 10.988], [5.018, 7.224, 0.153], [2.028, 5.479, 8.108], [2.794, 11.507, 7.45], [8.446, 5.614, 1.423], [2.348, 6.305, 2.966], [8.398, 0.235, 0.307], [2.502, 7.334, 5.765], [9.84, 4.734, 5.849], [1.279, 3.804, 11.13], [9.536, 8.354, 7.967], [7.715, 7.917, 1.032], [10.162, 1.108, 7.475], [8.542, 3.324, 7.831], [6.916, 11.472, 2.899], [6.805, 8.617, 8.103], [8.331, 10.306, 6.335], [9.8, 11.174, 9.778], [8.965, 9.755, 3.845], [2.776, 2.742, 8.479], [3.957, 7.344, 8.305], [5.963, 9.427, 4.817], [0.851, 0.991, 5.382], [0.287, 10.576, 11.149], [4.954, 6.597, 5.559], [9.547, 5.817, 8.485], [10.112, 10.138, 1.218], [9.445, 0.794, 2.924], [11.052, 9.713, 5.998], [0.651, 1.871, 2.753], [2.86, 4.399, 5.932], [10.656, 3.262, 9.339], [4.749, 4.833, 7.83], [5.746, 2.299, 8.209], [5.755, 6.699, 2.881], [6.79, 0.52, 5.556], [2.21, 10.019, 5.278], [9.016, 3.178, 11.245], [2.049, 8.442, 10.605], [8.208, 2.962, 2.266], [0.718, 6.712, 0.598], [3.948, 1.562, 6.153], [9.127, 7.551, 5.381], [3.684, 0.929, 9.94], [3.261, 0.536, 3.796], [7.18, 5.959, 7.31], [10.824, 1.209, 0.398], [5.492, 11.271, 8.183], [10.166, 2.281, 5.067], [6.501, 3.76, 5.878], [10.877, 3.802, 1.216], [4.148, 3.718, 2.603], [0.028, 6.818, 6.421], [0.976, 8.892, 1.914], [11.633, 8.061, 4.087], [6.073, 1.804, 1.186], [11.607, 10.898, 3.492], [1.178, 8.832, 7.809], [3.153, 1.96, 0.717], [10.565, 8.203, 10.882], [10.274, 7.644, 1.951], [7.144, 4.523, 9.568], [4.076, 3.764, 10.89], [7.986, 7.164, 10.324], [0.93, 1.536, 10.265], [11.354, 5.559, 3.506]], "Pb": [[7.013, 5.812, 4.935], [0.294, 11.353, 8.769], [0.061, 6.84, 8.84], [2.135, 4.007, 3.648], [8.046, 0.189, 8.274], [2.113, 0.224, 1.854], [4.897, 9.301, 7.217], [5.509, 2.119, 4.571], [4.107, 7.958, 3.835], [3.351, 6.453, 10.452]], "Ta": [[6.421, 4.011, 7.767], [7.826, 1.089, 1.822], [11.09, 1.085, 3.859], [7.285, 10.655, 4.618], [4.834, 3.206, 0.97], [1.095, 8.65, 6.018], [9.022, 4.372, 9.595], [7.991, 7.266, 8.458], [11.264, 2.835, 11.152], [4.265, 0.985, 8.136], [0.616, 8.759, 11.639], [10.218, 2.837, 6.875], [2.539, 0.267, 5.513], [9.277, 7.132, 0.24], [6.357, 6.529, 1.164], [2.638, 2.467, 10.547], [10.526, 6.236, 5.112], [10.527, 9.428, 2.903], [0.68, 6.914, 2.443], [3.646, 6.169, 6.9]]}}, "run_times": ["melt and quench on the learned potential PET-MAD-S 1.6 (with VASP's single points, to correct its pressure), 6 runs (101 to 104 atoms): 8,471 to 11,516 s each on 4 vCPUs (AMD EPYC).", "r²SCAN+rVV10 relaxation in VASP, 6 runs (101 to 104 atoms): 1,414 to 4,943 s each on 16 vCPUs (AMD EPYC, Intel Xeon).", "r²SCAN response to a field in VASP, 4 runs (101 to 104 atoms): 1,545 to 4,939 s each on 16 vCPUs (AMD EPYC, Intel Xeon).", "r²SCAN response to a field in VASP (again, by damped steps, as the Born charges had missed their sum rule), 4 runs (101 to 104 atoms): 2,943 to 10,040 s each on 16 vCPUs (AMD EPYC, Intel Xeon).", "r²SCAN+rVV10 force constants in VASP, 4 runs (101 to 104 atoms): 984 to 2,334 s each on 16 vCPUs (AMD EPYC, Intel Xeon).", "r²SCAN+rVV10 elastic constants in VASP, 6 runs (101 to 104 atoms): 1,687 to 3,478 s each on 16 vCPUs (AMD EPYC, Intel Xeon).", "HSE06 levels in VASP, 4 runs (101 to 104 atoms): 395 to 584 s each on 16 vCPUs (AMD EPYC).", "r²SCAN optical spectrum in VASP, 4 runs (101 to 104 atoms): 680 to 1,572 s each on 16 vCPUs (AMD EPYC, Intel Xeon)."]}